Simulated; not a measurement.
{"formula": "LaYS3", "space_group": "Pnma", "property": "orbital make-up of the electronic states", "method": {"name": "r²SCAN, with Löwdin's projections of the states", "program": "our DFT code", "known_error": "In our tests on 61 crystals, our DFT code and VASP agreed within 0.05 eV on a centre and 1 point on a share nine times in ten, but another choice of orbitals often changes a share by 10 to 60% of itself, and typically moves a centre by 0.1 eV, or by 0.3 for an early metal's d and 0.7 for a metal's p."}, "notes": ["Our DFT code projects the states on free atoms' orbitals, made orthogonal by Löwdin's method, and our own script averages over energy, so counts and shares are approximate.", "A shell's centre is the mean energy of the middle 80% of its filled states, over all its element's atoms, and its marks are the means around their 10% and 90% points. Its count includes its share of the bonds, so a formally empty shell has one too.", "The shares of the highest filled and the lowest empty state are means over any states that are degenerate with them. Those within 0.3 eV can differ, since a flatter band nearby can outweigh that state.", "The rest of the states lies in shells that aren't named, such as most elements' outer s, or in no orbital, as between the atoms. Most metals' empty p shells aren't projected on, so their neighbours' counts and shares take in part of that weight.", "The d shells of La and Y are wide enough to take in part of the neighbours' states, so their weight in the filled states can be too high.", "The f shell of La is empty in the free atom, so its count is mixed in from other states, and its weight in the filled states depends much on the projection.", "r²SCAN puts the empty f levels of La too low, so their share of the lowest empty states can be too high.", "The remaining notes are on the crystal's structure and ground state.", "The gap in r²SCAN is typically 20 to 30% too narrow, by our tests."], "caution": "The crystal's structure or ground state is in some doubt; see the notes after the results.", "values": {"filled_shells": {"La 5d": {"electrons_per_atom": 1.8, "centre_eV": null, "lower_mark_eV": null, "upper_mark_eV": -1.2}, "La 4f": {"electrons_per_atom": 0.2, "centre_eV": -1.72, "lower_mark_eV": -4.9, "upper_mark_eV": -0.6}, "Y 4d": {"electrons_per_atom": 1.7, "centre_eV": null, "lower_mark_eV": null, "upper_mark_eV": -1.0}, "S 3p": {"electrons_per_atom": 4.7, "centre_eV": -2.07, "lower_mark_eV": -3.5, "upper_mark_eV": -0.7}}, "shares_within_0.3_eV_of_the_valence_band_top_percent": {"S 3p": 89, "La 5d": 4, "Y 4d": 3, "La 4f": 2, "the rest": 2}, "shares_within_0.3_eV_of_the_conduction_band_bottom_percent": {"La 5d": 53, "Y 4d": 25, "La 4f": 7, "S 3p": 7, "the rest": 8}, "shares_of_the_highest_filled_state_percent": {"S 3p": 90, "Y 4d": 3, "La 5d": 3, "La 4f": 2, "the rest": 2}, "shares_of_the_lowest_empty_state_percent": {"La 5d": 56, "Y 4d": 26, "La 4f": 5, "S 3p": 4, "the rest": 8}}, "structure": {"cell": {"a": 7.493, "b": 4.056, "c": 15.453}, "sites": [["La", "4c", 0.1425, 0.25, 0.1999], ["Y", "4c", 0.2716, 0.25, 0.9565], ["S", "4c", 0.0127, 0.25, 0.3961], ["S", "4c", 0.1517, 0.25, 0.7851], ["S", "4c", 0.372, 0.25, 0.5599]], "relaxed_in": "r²SCAN", "starting_structure": "a calculated one from the Alexandria database"}, "ground_state": {"method": "r²SCAN", "program": "our DFT code", "energy_above_hull_meV_per_atom": 8, "magnetic_order": "none"}, "notes_on_the_results": {"notes": ["Part of La 5d lies far down, among the s bands, which pull its lower mark down to −11.7 eV, and can pull its centre too, which comes out at −3.58 eV, so neither is given as a value.", "Part of Y 4d lies far down, among the s bands, which pull its lower mark down to −11.5 eV, and can pull its centre too, which comes out at −3.31 eV, so neither is given as a value.", "Energies are from the valence-band top, and states are counted down to −12 eV, or −17 for La 5d, Y 4d and S 3p. A shell may have gaps between its marks, so its centre is a mean and needn't be a level. Weight in a distant band can pull a mark far out, and the centre too.", "The remaining notes are on the crystal's structure and ground state.", "The crystal lies 8 meV per atom above another structure of this formula, one from the Materials Project in space group P2_1/m."]}, "run_times": {"this_property": ["Our DFT code, r²SCAN single point with density of states (20 atoms, 72 k-points, 448-point k-mesh for the density of states): 55 s on 16 vCPUs (AMD EPYC)."]}}